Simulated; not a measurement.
{"formula": "C9H4MnN2O4", "space_group": "P2_1/c", "property": "orbital make-up of the electronic states", "method": {"name": "r²SCAN+rVV10, with Löwdin's projections of the states", "program": "our DFT code", "known_error": "In our tests on 61 crystals, our DFT code and VASP agreed within 0.05 eV on a centre and 1 point on a share nine times in ten, but another choice of orbitals often changes a share by 10 to 60% of itself, and typically moves a centre by 0.1 eV, or by 0.3 for an early metal's d and 0.7 for a metal's p."}, "notes": ["Our DFT code projects the states on free atoms' orbitals, made orthogonal by Löwdin's method, and our own script averages over energy, so counts and shares are approximate.", "A shell's centre is the mean energy of the middle 80% of its filled states, over all its element's atoms, and its marks are the means around their 10% and 90% points. Its count includes its share of the bonds, so a formally empty shell has one too.", "Energies are from the valence-band top, and states are counted down to −12 eV. A shell may have gaps between its marks, so its centre is a mean and needn't be a level. Weight in a distant band can pull a mark far out, and the centre too.", "The shares of the highest filled and the lowest empty state are means over any states that are degenerate with them. Those within 0.3 eV can differ, since a flatter band nearby can outweigh that state.", "The rest of the states lies in shells that aren't named, such as most elements' outer s, or in no orbital, as between the atoms. Most metals' empty p shells aren't projected on, so their neighbours' counts and shares take in part of that weight.", "The remaining notes are on the crystal's structure and ground state.", "Without a U, the gap in r²SCAN+rVV10 of a compound with moments on an open d shell can be several times too narrow.", "r²SCAN+rVV10 can choose the wrong magnetic order, or give one to a crystal that really has none."], "caution": "Some of these results are doubtful; see the notes after them.", "structure": {"cell": {"a": 10.19, "b": 5.897, "c": 15.686, "beta": 122.75}, "sites": [["Mn", "4e", 0.0777, 0.2149, 0.3335], ["C", "4e", 0.142, 0.6034, 0.4787], ["C", "4e", 0.1853, 0.0726, 0.7017], ["C", "4e", 0.2506, 0.6381, 0.8086], ["C", "4e", 0.3463, 0.015, 0.7879], ["C", "4e", 0.3582, 0.0822, 0.0458], ["C", "4e", 0.3756, 0.689, 0.3431], ["C", "4e", 0.3882, 0.6183, 0.6026], ["C", "4e", 0.4649, 0.1696, 0.8135], ["C", "4e", 0.4765, 0.2386, 0.0735], ["O", "4e", 0.0763, 0.4165, 0.2212], ["O", "4e", 0.1386, 0.6347, 0.7162], ["O", "4e", 0.1607, 0.1098, 0.6168], ["O", "4e", 0.263, 0.4969, 0.8732], ["N", "4e", 0.2019, 0.0856, 0.9679], ["N", "4e", 0.2483, 0.7307, 0.5572], ["H", "4e", 0.0216, 0.6556, 0.4312], ["H", "4e", 0.2249, 0.6176, 0.0791], ["H", "4e", 0.4421, 0.1756, 0.2703], ["H", "4e", 0.4539, 0.1038, 0.5327]], "relaxed_in": "r²SCAN+rVV10", "starting_structure": "a measured one from the Crystallography Open Database"}, "values": {"filled_shells": {"Mn 3d": {"electrons_per_atom": 5.2, "centre_eV": -1.96, "lower_mark_eV": -4.8, "upper_mark_eV": -0.4}, "C 2p": {"electrons_per_atom": 2.3, "centre_eV": -5.89, "lower_mark_eV": -9.6, "upper_mark_eV": -1.8}, "O 2p": {"electrons_per_atom": 4.7, "centre_eV": -4.67, "lower_mark_eV": -8.5, "upper_mark_eV": -1.9}, "N 2p": {"electrons_per_atom": 3.5, "centre_eV": -5.98, "lower_mark_eV": -10.7, "upper_mark_eV": -2.3}, "H 1s": {"electrons_per_atom": 0.6, "centre_eV": -7.45, "lower_mark_eV": -10.9, "upper_mark_eV": -4.6}}, "shares_within_0.3_eV_of_the_valence_band_top_percent": {"Mn 3d": 60, "O 2p": 22, "C 2p": 7, "N 2p": 4, "the rest": 6}, "shares_within_0.3_eV_of_the_conduction_band_bottom_percent": {"C 2p": 68, "O 2p": 15, "Mn 3d": 6, "N 2p": 5, "the rest": 5}, "shares_of_the_highest_filled_state_percent": {"Mn 3d": 60, "O 2p": 23, "C 2p": 7, "N 2p": 4, "the rest": 6}, "shares_of_the_lowest_empty_state_percent": {"C 2p": 67, "O 2p": 16, "Mn 3d": 6, "N 2p": 4, "the rest": 7}}, "ground_state": {"method": "r²SCAN+rVV10", "program": "our DFT code", "energy_above_hull_meV_per_atom": 172, "magnetic_order": "antiferromagnetic"}, "notes_on_the_results": {"notes": ["What a shell has below the lowest energy that is counted, as in the 2s bands of N, O and F, is left out, so its count can be short. That limit may run through a band here, so the marks and centres of N 2p and H 1s may depend on it."]}, "run_times": {"this_property": ["Our DFT code, r²SCAN+rVV10 single point with density of states (80 atoms, 45 k-points, 300-point k-mesh for the density of states, spin-polarised): 18 min on 16 vCPUs (AMD EPYC)."]}}